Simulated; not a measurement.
{"formula": "Mg3Zn5Ga6", "space_group": "Pmmn", "property": "plasma frequency and Fermi velocity", "method": {"name": "r²SCAN", "program": "The DFT code and BoltzTraP2 26.3.1", "known_error": "In our tests on 28 metals, its plasma frequencies missed the measured ones by 13% in the median and were mostly too high, most of all in the magnets Fe and FeSn, at 1.7 and 2.6 times the measured."}, "notes": ["BoltzTraP2 interpolated the bands from 3726 irreducible k-points. The sums over the Fermi surface are at 300 K, without spin–orbit coupling. The plasma frequency is Drude's, unscreened. All electrons are taken to have one mean free path λ, which isn't calculated. Correlations that make electrons heavier are left out."], "caution": "The crystal's structure or ground state is in some doubt; see the notes after the results.", "structure": {"origin_choice": 2, "cell": {"a": 4.02, "b": 11.809, "c": 10.036}, "sites": [["Mg", "2a", 0.25, 0.25, 0.2648], ["Mg", "4e", 0.25, 0.5423, 0.2513], ["Zn", "2a", 0.25, 0.25, 0.7474], ["Zn", "4e", 0.25, 0.1015, 0.5374], ["Zn", "4e", 0.25, 0.617, 0.8727], ["Ga", "2b", 0.25, 0.75, 0.0773], ["Ga", "2b", 0.25, 0.75, 0.4342], ["Ga", "4e", 0.25, 0.0904, 0.9645], ["Ga", "4e", 0.25, 0.5986, 0.6263]], "relaxed_in": "r²SCAN", "starting_structure": "a calculated one from the Alexandria database"}, "values": {"plasma_frequency_eV": 5.65, "rms_fermi_velocity_1e5_m_per_s": 8.99, "resistivity_times_mean_free_path_1e-16_ohm_m2": 15.0, "lowest_plasma_frequency_eV": 4.95, "highest_plasma_frequency_eV": 6.76, "resistivity_times_mean_free_path_along_best_axis_1e-16_ohm_m2": 11.2, "resistivity_times_mean_free_path_along_worst_axis_1e-16_ohm_m2": 18.6}, "ground_state": {"method": "r²SCAN", "program": "dft", "energy_above_hull_meV_per_atom": 53, "magnetic_order": "none"}, "notes_on_the_results": {"notes": ["The plasma frequency is 6.76 eV along a, 5.05 along b and 4.95 along c, with a root mean square of 5.65. On their own k-mesh, these sums have 0.26 states per eV and atom at the Fermi level.", "The resistivity times λ is 11.2 × 10⁻¹⁶ Ω m² along a, 17.5 along c and 18.6 along b, with a harmonic mean of 15.0.", "The remaining notes are on the crystal's structure and ground state.", "The crystal's relaxation moved far from the starting structure."]}, "run_times": {"this_property": ["r²SCAN single point with band energies, 14 runs (28 atoms, 96 k-points): from 44 s (bands at 40 k-points) to 4.7 min (bands at 1,242 k-points) on 16 vCPUs (Intel Xeon), summing to 37 min.", "BoltzTraP2, band interpolation and Boltzmann transport, 5 runs (28 atoms, 14 bands): from 6 s (212 irreducible k-points) to 22 s (1,344 irreducible k-points) on 4 vCPUs (AMD EPYC), summing to 58 s.", "BoltzTraP2, band interpolation and Boltzmann transport (28 atoms, 14 bands, 3,726 irreducible k-points): 45 s on 32 vCPUs (AMD EPYC).", "Together these used 10 vCPU-hours."]}}